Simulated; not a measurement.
{"formula": "C12H13CdNO6S2", "space_group": "P2_1", "property": "one free layer's structure and bands, and the energy to peel it off the crystal", "method": {"name": "r²SCAN+rVV10, with HSE06 for the gap that is marked so", "program": "dft", "known_error": "In our tests its exfoliation energies lay within the wide scatter of measurements for three crystals and 35% under the one measurement for a fourth, the gaps of 11 monolayers were on average a fifth narrower than tunnelling spectra give on a substrate (which itself narrows them), and the ionisation energies of three dichalcogenides were within 0.15 eV of the usual values on a substrate, so that with the narrow gaps their affinities came out 0.4 to 0.6 eV too large, while wide-gap BN's ionisation energy was 1.5 eV too small. Those tests were all without HSE06."}, "notes": ["X lies along the layer's a, and Y along its b.", "The layer's values leave out spin–orbit coupling.", "The shortest contact between the crystal's layers is H–O.", "The layer was relaxed with about 14 Å of vacuum between its images, keeping its symmetry, and wasn't tested for distortions or unstable vibrations. Its cell is converged to about 0.3% by its stress, with any steps made between relaxations in fixed cells.", "The space group and the ground state are the bulk crystal's, as are the sizes of the errors in the later notes, though their warnings about the method hold for the layer too.", "The remaining notes are on the crystal's structure and ground state.", "The gap in r²SCAN+rVV10 is typically 20 to 30% too narrow, by our tests."], "caution": "Some of these results are doubtful; see the notes after them.", "structure": {"free_layer": {"layer_group_in_its_standard_setting": "p2_111", "cell": {"a": 5.992, "b": 8.479, "gamma": 90.0}, "columns": ["element", "x", "y", "height_Å"], "atoms": [["N", 0.9986, 0.8644, -2.643], ["N", 0.4986, 0.1356, 2.643], ["H", 0.2666, 0.2185, -7.29], ["H", 0.5199, 0.2752, -6.529], ["H", 0.4987, 0.5591, -6.471], ["H", 0.3178, 0.8017, -5.646], ["H", 0.3192, 0.1611, -5.64], ["H", 0.9415, 0.2851, -5.131], ["H", 0.7621, 0.5293, -4.255], ["H", 0.4668, 0.3791, -3.57], ["H", 0.3276, 0.8896, -3.318], ["H", 0.6005, 0.1994, -3.18], ["H", 0.9203, 0.7836, -2.054], ["H", 0.4577, 0.0382, -1.292], ["H", 0.1827, 0.0335, -0.653], ["H", 0.6826, 0.9665, 0.653], ["H", 0.9577, 0.9618, 1.292], ["H", 0.4203, 0.2164, 2.054], ["H", 0.1004, 0.8006, 3.18], ["H", 0.8276, 0.1104, 3.318], ["H", 0.9668, 0.6209, 3.57], ["H", 0.2621, 0.4707, 4.255], ["H", 0.4415, 0.7149, 5.131], ["H", 0.8193, 0.8389, 5.64], ["H", 0.8178, 0.1983, 5.646], ["H", 0.9987, 0.4409, 6.471], ["H", 0.0199, 0.7248, 6.529], ["H", 0.7666, 0.7815, 7.29], ["Cd", 0.105, 0.4149, -0.7], ["Cd", 0.605, 0.5851, 0.7], ["C", 0.3421, 0.2574, -6.351], ["C", 0.3363, 0.5518, -5.996], ["C", 0.2325, 0.4053, -5.858], ["C", 0.2359, 0.6888, -5.531], ["C", 0.0226, 0.3987, -5.244], ["C", 0.0293, 0.6786, -4.904], ["C", 0.9216, 0.5341, -4.759], ["C", 0.4861, 0.2893, -2.795], ["C", 0.2375, 0.8818, -2.369], ["C", 0.3321, 0.7346, -1.67], ["C", 0.5892, 0.3687, -1.58], ["C", 0.2822, 0.0311, -1.566], ["C", 0.7822, 0.9689, 1.566], ["C", 0.0892, 0.6313, 1.58], ["C", 0.832, 0.2654, 1.67], ["C", 0.7375, 0.1182, 2.369], ["C", 0.9861, 0.7107, 2.795], ["C", 0.4216, 0.4659, 4.759], ["C", 0.5293, 0.3214, 4.904], ["C", 0.5226, 0.6013, 5.244], ["C", 0.7359, 0.3112, 5.531], ["C", 0.7325, 0.5947, 5.858], ["C", 0.8363, 0.4482, 5.996], ["C", 0.8421, 0.7426, 6.351], ["O", 0.995, 0.9828, -4.916], ["O", 0.6723, 0.825, -4.073], ["O", 0.2545, 0.6045, -2.032], ["O", 0.768, 0.4409, -1.77], ["O", 0.4813, 0.758, -0.801], ["O", 0.4909, 0.3618, -0.453], ["O", 0.9909, 0.6382, 0.453], ["O", 0.9813, 0.242, 0.801], ["O", 0.268, 0.5591, 1.77], ["O", 0.7545, 0.3955, 2.032], ["O", 0.1723, 0.175, 4.073], ["O", 0.495, 0.0172, 4.916], ["S", 0.9093, 0.8489, -4.202], ["S", 0.2128, 0.2049, -2.555], ["S", 0.7128, 0.7951, 2.555], ["S", 0.4093, 0.1511, 4.202]], "relaxed_in": "r²SCAN+rVV10"}, "bulk_crystal": {"cell": {"a": 8.479, "b": 5.992, "c": 14.307, "beta": 95.03}, "sites": [["N", "2a", 0.1631, 0.006, 0.1842], ["H", "2a", 0.0254, 0.047, 0.9101], ["H", "2a", 0.0277, 0.3222, 0.9548], ["H", "2a", 0.1039, 0.1814, 0.612], ["H", "2a", 0.1245, 0.2795, 0.4988], ["H", "2a", 0.1443, 0.6775, 0.232], ["H", "2a", 0.1653, 0.9035, 0.7774], ["H", "2a", 0.1998, 0.0136, 0.531], ["H", "2a", 0.2333, 0.5867, 0.6383], ["H", "2a", 0.2383, 0.084, 0.1431], ["H", "2a", 0.264, 0.6826, 0.3927], ["H", "2a", 0.3408, 0.0361, 0.7492], ["H", "2a", 0.4811, 0.0128, 0.5489], ["H", "2a", 0.4904, 0.7562, 0.6995], ["Cd", "2a", 0.408, 0.3987, 0.9508], ["C", "2a", 0.0154, 0.2224, 0.8908], ["C", "2a", 0.1425, 0.767, 0.1653], ["C", "2a", 0.1843, 0.183, 0.5563], ["C", "2a", 0.2598, 0.0175, 0.804], ["C", "2a", 0.2824, 0.6714, 0.1167], ["C", "2a", 0.3394, 0.2872, 0.5903], ["C", "2a", 0.3438, 0.499, 0.6319], ["C", "2a", 0.3524, 0.9144, 0.8891], ["C", "2a", 0.3731, 0.9792, 0.3427], ["C", "2a", 0.3738, 0.7704, 0.3853], ["C", "2a", 0.4823, 0.1758, 0.5819], ["C", "2a", 0.4863, 0.5945, 0.6659], ["O", "2a", 0.0682, 1.0012, 0.3432], ["O", "2a", 0.2114, 0.3319, 0.2862], ["O", "2a", 0.2499, 0.5219, 0.0558], ["O", "2a", 0.357, 0.0124, 0.9682], ["O", "2a", 0.423, 0.736, 0.8757], ["O", "2a", 0.4164, 0.748, 0.1424], ["S", "2a", 0.1787, 0.2912, 0.821], ["S", "2a", 0.1934, 0.0936, 0.2938]], "relaxed_in": "r²SCAN+rVV10", "starting_structure": "a measured one from the Crystallography Open Database"}}, "values": {"exfoliation_energy_meV_per_Å2": 12.1, "exfoliation_energy_meV_per_atom": 9, "layer_band_gap_eV": 4.27, "layer_gap_is_direct": null, "layer_least_direct_gap_eV": 4.28, "layer_least_direct_gap_at": "Γ", "layer_band_gap_hse06_eV": 5.18, "layer_ionisation_energy_eV": 6.17, "layer_electron_affinity_eV": 1.9, "layer_magnetic_order": "none", "layer_thickness_between_outermost_nuclei_Å": 14.58, "layer_strain_when_freed_percent": 0.0, "layer_spacing_in_the_crystal_Å": 14.25, "shortest_contact_between_layers_Å": 2.79}, "ground_state": {"method": "r²SCAN+rVV10", "program": "dft", "energy_above_hull_meV_per_atom": 220, "magnetic_order": "none"}, "notes_on_the_results": {"notes": ["The layer's gap comes out indirect, with its valence top at Γ and its conduction bottom at X, but by under 0.1 eV, too little for the method to settle.", "In HSE06, by the DFT code, at the same positions and without spin–orbit coupling, the layer's gap is 5.18 eV, direct or nearly so. The crystal's gap in HSE06 is 4.96 eV."]}, "run_times": {"this_property": ["r²SCAN+rVV10 single point, 9 runs (70 atoms): from 19 s (24 k-points) to 25 s (12 k-points, cell with vacuum) on 16 vCPUs (AMD EPYC), summing to 3.2 min.", "r²SCAN+rVV10 relaxation in a fixed cell, 5 runs (70 atoms): from 62 s (24 k-points, 9 steps) to 95 s (12 k-points, cell with vacuum, 13 steps) on 16 vCPUs (AMD EPYC), summing to 6.9 min.", "r²SCAN+rVV10 single point with band energies, 2 runs (70 atoms, 12 k-points, cell with vacuum): 79 s (bands at 30 k-points) and 84 s (bands at 36 k-points) on 16 vCPUs (AMD EPYC).", "HSE06 single point with band energies (70 atoms, 6 k-points, bands at 2 k-points, cell with vacuum): 47 s on 32 vCPUs (AMD EPYC).", "HSE06 single point (70 atoms, 8 k-points): 27 s on 32 vCPUs (AMD EPYC).", "Together these used 4.1 vCPU-hours."]}}